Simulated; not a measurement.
{"formula": "Na4PbO4", "space_group": "P-1", "property": "Bader charges", "method": {"name": "r²SCAN, with Bader's analysis of the density", "program": "our DFT code", "known_error": "In our tests on over 100 crystals, our DFT code's and VASP's mean charges of an element differed by 0.01 e in the median, and by about 0.3 e at most, in perchlorates, where our DFT code's match a calculation with all the electrons."}, "notes": ["Sites are numbered by element in the order of the structure's list, and are given only where an element's atoms differ by 0.05 e or more.", "A Bader charge is not an oxidation state: in a salt it's usually smaller, and in an alloy it also counts how the atoms share the space.", "Our own script averages the atoms' charges, and gives any maximum of the density on a bond between two like atoms of a non-metal or metalloid to those atoms.", "The values leave out spin–orbit coupling.", "The remaining notes are on the crystal's structure and ground state.", "The gap in r²SCAN is typically 20 to 30% too narrow, by our tests."], "caution": "The crystal's structure or ground state is in some doubt; see the notes after the results.", "structure": {"cell": {"a": 5.931, "b": 5.936, "c": 8.965, "alpha": 70.93, "beta": 82.49, "gamma": 68.76}, "sites": [["Na", "2i", 0.2214, 0.1121, 0.2054], ["Na", "2i", 0.2357, 0.9808, 0.5677], ["Na", "2i", 0.2461, 0.564, 0.4086], ["Na", "2i", 0.2518, 0.7481, 0.9949], ["Pb", "2i", 0.225, 0.3389, 0.7709], ["O", "2i", 0.0107, 0.1155, 0.8041], ["O", "2i", 0.0147, 0.685, 0.6225], ["O", "2i", 0.3419, 0.348, 0.9734], ["O", "2i", 0.4915, 0.1996, 0.6146]], "relaxed_in": "r²SCAN", "starting_structure": "a calculated one from the Materials Project"}, "values": {"mean_charges_e": {"Na": 0.86, "Pb": 1.79, "O": -1.31}, "charges_of_unlike_sites_e": {"O1": -1.33, "O2": -1.33, "O3": -1.26, "O4": -1.33}, "mean_basin_volumes_Å3": {"Na": 9.1, "Pb": 20.1, "O": 20.3}}, "ground_state": {"method": "r²SCAN", "program": "our DFT code", "energy_above_hull_meV_per_atom": 22, "magnetic_order": "none"}, "notes_on_the_results": {"notes": ["The remaining notes are on the crystal's structure and ground state.", "Learned potentials relaxed some other structures of this formula and put them higher, and DFT didn't calculate them, so one may still be lower."]}, "run_times": {"this_property": ["Our DFT code, r²SCAN single point with Bader charges (18 atoms, 168 k-points): 13 s on 16 vCPUs (AMD EPYC)."]}}